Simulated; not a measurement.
{"formula": "Rb3Cu2ZnF9", "space_group": "P-3m1", "property": "relaxed structure and formation energy", "method": {"name": "r²SCAN", "program": "dft", "known_error": "On oxides and halides in our tests, it missed measured formation enthalpies by 0.07 eV per atom and volumes by 1% on average. Its competing phases and elements may have used any of our builds. Put on one zero, their energies agreed within 0.13 meV per atom in nine of ten, but about one magnetic run in fifty ended in another state."}, "notes": ["A learned potential took the relaxation's first steps, and DFT finished it. No distortion of lower symmetry was looked for, except any that an order of spins or orbitals brings, so the crystal may be unstable against one.", "The hull is built from a list of measured and predicted phases of these elements, in the same method. Most of those were relaxed by a learned potential and then loosely by DFT, which in a few left the potential's cell as it was.", "In our tests the cohesive energies of 22 transition metals missed by 0.4 eV per atom on average, and a compound carries its elements' errors in proportion.", "A label such as Rb1 counts that element's sites, in the structure's order.", "The formation energy is relative to bcc Rb, fcc Cu, hcp Zn and F₂ molecules.", "Our list of phases has no other structure of this formula, so none was compared.", "Without a U, r²SCAN can turn an insulating oxide or halide with moments into a metal.", "r²SCAN can give a metal moments that are too large, or that the real one lacks, and can choose the wrong order."], "caution": "Some of these results are doubtful; see the notes after them.", "values": {"formation_energy_eV_per_atom": -2.493, "energy_above_hull_meV_per_atom": 32, "cohesive_energy_eV_per_atom": 3.79, "band_gap_eV": 0.0, "states_at_fermi_level_per_eV_per_atom": 0.1, "unenhanced_sommerfeld_coefficient_mJ_per_K2_per_mol_of_atoms": 0.24, "density_g_per_cm3": 5.03, "volume_Å3_per_atom": 13.64, "magnetic_order": "ferromagnetic", "kind_of_order_is_decided_in_this_method": false, "net_moment_μB_per_formula_unit": 2.0, "dimensions_of_bonding": 3, "is_polar": false, "nearest_neighbours_Å": {"Cu–F": 2.03, "Zn–F": 2.05, "Rb–F": 2.88}, "neighbours": {"Rb1": "12 F (6 at 2.88 and 6 at 2.89 Å) [RbF₁₂ cuboctahedron]", "Rb2": "12 F (9 at 2.89 and 3 at 2.90 Å) [RbF₁₂ cuboctahedron]", "Cu": "6 F (3 at 2.03 and 3 at 2.05 Å) [CuF₆ octahedron]", "Zn": "6 F at 2.05 Å [ZnF₆ octahedron]", "F1": "2 Cu at 2.03 Å (180° apart) and 4 Rb (2 at 2.89 and 2 at 2.90 Å)", "F2": "1 Zn at 2.05 Å, 1 Cu at 2.05 Å (Zn–F–Cu 180°) and 4 Rb (1 at 2.88 and 3 at 2.89 Å)"}, "shortest_distances_of_other_pairs_Å": {"Rb–Cu": 3.52, "Rb–Zn": 3.54}, "lowest_mixture_of_other_formulas": [{"formula": "RbCuF3", "space_group": "I4/mcm", "share_of_atoms": 0.667, "formation_energy_eV_per_atom": -2.38, "structure_is_from": "the Materials Project"}, {"formula": "RbZnF3", "space_group": "Pm-3m", "share_of_atoms": 0.333, "formation_energy_eV_per_atom": -2.817, "structure_is_by_analogy": true}], "energy_above_that_mixture_meV_per_atom": 32}, "structure": {"cell": {"a": 5.778, "c": 7.074}, "sites": [["Rb", "1a", 0, 0, 0], ["Rb", "2d", "1/3", "2/3", 0.3347], ["Cu", "2d", "1/3", "2/3", 0.8365], ["Zn", "1b", 0, 0, 0.5], ["F", "3e", 0.5, 0, 0], ["F", "6i", 0.1667, 0.8333, 0.668]], "relaxed_in": "r²SCAN", "before_relaxation": {"source": "a calculated one from the Alexandria database", "space_group": "P-3m1", "cell": {"a": 5.88, "c": 7.198}, "sites": [["Rb", "1a", 0, 0, 0], ["Rb", "2d", "1/3", "2/3", 0.3344], ["Cu", "2d", "1/3", "2/3", 0.836], ["Zn", "1b", 0, 0, 0.5], ["F", "3e", 0.5, 0, 0], ["F", "6i", 0.1667, 0.8333, 0.6679]]}}, "notes_on_the_results": {"notes": ["The states at the Fermi level are averaged over about 0.1 eV. Its bands overlap so little that this average may be what gives it most of them, so they and the Sommerfeld coefficient are only rough.", "Through its 6 F, Cu shares corners with 3 Cu (Cu–F–Cu 180°) and 3 Zn. Through its 6 F, Zn shares corners with 6 Cu. That count leaves out Rb.", "The magnetic order is undecided, since the lowest states are too close to rank with confidence.", "The Cu ions lie on a symmetry axis and, by a rough count from the net moment, may have their d level partly filled, and no run started from a Jahn–Teller distortion that alternates from ion to ion. So r²SCAN could have missed a gap that needs such a distortion, or an order of the orbitals or charges.", "It has no gap, as the valence and conduction bands overlap, by at least 0.20 eV."]}, "run_times": {"relaxation_and_ground_state": ["The learned potential PET-MAD, first guess at the structure, which DFT may not use (15 atoms): 14 s on 4 vCPUs (AMD EPYC).", "r²SCAN single point, 6 runs (15 atoms): from 8 s (100 k-points, light settings) to 29 s (192 k-points, spin-polarised, light settings) on 4 vCPUs (Intel Xeon), summing to 1.9 min.", "r²SCAN single point, 10 runs (spin-polarised): from 4 s (30 atoms, 50 k-points, light settings) to 34 s (60 atoms, 48 k-points, light settings) on 16 vCPUs, summing to 3.6 min.", "r²SCAN relaxation (15 atoms, 243 k-points, spin-polarised, 5 steps): 6 s on 16 vCPUs (AMD EPYC).", "r²SCAN single point with band energies, 5 runs (15 atoms, 486 k-points, spin-polarised): from 7 s (bands at 17 k-points) to 45 s (bands at 396 k-points) on 16 vCPUs, summing to 1.8 min.", "Together these used 96 vCPU-minutes."]}}